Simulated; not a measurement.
{"property": "adsorption energy", "adsorbate": "H2Se", "adsorbate_name": "hydrogen selenide", "adsorbate_formula": "H2Se", "surface": "bare monoclinic ZrO₂(-111)", "series": ["Adsorption of the hydrides of Ge, As, Se and Br on bare monoclinic ZrO₂(-111), changing the element", "Adsorption of the hydrides of group 16 on bare monoclinic ZrO₂(-111), changing the element", "Adsorption of H2Se on bare oxides, changing the oxide"], "definition": "The energy of the slab with one adsorbate, less those of the relaxed clean slab and the free adsorbate, so that a negative one means binding. It has no zero-point, thermal or spin–orbit term.", "method": "Plane-wave PAW DFT, with a dipole correction and Gaussian smearing of 0.01 eV, extrapolated to none. r²SCAN+rVV10 relaxed the slabs at a cutoff of 570 eV with the Γ point. rev-vdW-DF2, RPBE-D3, HSE06-D3 and ωB97M-V are self-consistent single points on those structures, at 510 eV (570 for ωB97M-V). D3 is the dftd3 library's, with zero damping for RPBE and Becke–Johnson damping for HSE06. The free adsorbate is in a box, at Γ. The DFT code's cutoffs are the middle of a smooth edge, and its single points have its search for lower electronic states. The slab's runs have no spin, and that with the adsorbate was tested for a magnetic state.", "slab": "The slab was cut from the bulk crystal, with 3 trilayers, of which the lowest is held. Its back is bare and relaxed. Its cell has 72 O and 36 Zr, and one adsorbate on one side, which is 0.75 per nm².", "search": "The learned potential PET-MAD with D3 proposed poses from 80 starts and 24 further moves, and a second search proposed other sites for a product. DFT took a few steps in 16 trials, and went on to relax 11. The search was for the whole molecule, and didn't look for its reactions, whose products may lie much lower. Starts were put in contact, so a barrier may lie between the gas and a structure here.", "known_errors": "Against 25 measured energies of small molecules on bare MgO, TiO₂ and ZnO, r²SCAN+rVV10 passed our check. It missed them by 0.12 eV on average (20% of their mean), always binding too strongly, and changes between like cases by 0.08 eV (23%). The other methods' errors in the energies were 9% in rev-vdW-DF2, 17% in RPBE-D3, 24% in HSE06-D3 and 19% in ωB97M-V. None of those adsorbates had Se, so this case counts as unchecked. In 76 adsorptions of molecules on silicon and, less often, its oxide and nitride, mostly weak ones, the mean differences from our values corrected to CCSD(T) were 8% (0.05 eV) for r²SCAN+rVV10, 10% for rev-vdW-DF2, 12% for ωB97M-V, 15% for RPBE-D3 and 17% for HSE06-D3. In 70 random cases, two searches that were at least as thorough as this one differed by over 0.05 eV in five (by up to 1.2 eV, or about 50%), and in a sixth only one of them found a minimum with the molecule whole. So a lower structure is missed in a few per cent or more. In 25 cases, 1.3 to 2 times the area moved the energy by 0.02 eV on average (1%), and 0.19 at most. In 27 cases on nine crystalline faces, a slab half as thick again moved it by 0.01 eV on average (1%) and 0.08 at most, but on rutile TiO₂(110) the thickness moved it by up to 0.3 eV (12%).", "adsorption_energy_eV": {"r²SCAN+rVV10": -0.67, "rev-vdW-DF2": -0.57, "RPBE-D3": -0.51, "HSE06-D3": -0.75, "ωB97M-V": -0.64}, "agreement": "The 5 functionals agree on the sign. They span 0.24 eV, or 36% of r²SCAN+rVV10's value.", "lower_product_from_another_start": {"about": "So in r²SCAN+rVV10 the whole adsorbate is at best metastable. The barrier to this wasn't calculated and may be high, and other products may lie lower.", "binding": "It is split into HSe (bonded to the surface's Zr) and H (bonded to the surface's O). Within the adsorbate 1 Se–H bond opened.", "energy_from_the_same_zero_eV": {"r²SCAN+rVV10": -1.66, "rev-vdW-DF2": -1.4, "RPBE-D3": -1.28, "HSE06-D3": -1.83, "ωB97M-V": -1.73}}, "log10_of_the_desorption_rate_per_s": {"about": "Only an estimate, which takes the binding energy for the barrier. Its prefactor of 1e15 per second is assumed, and could be off by two or three powers of ten. Each 0.1 eV of error in the energy is about another, and r²SCAN+rVV10 mostly binds too strongly, so the true rate is probably higher, and may lie outside the range. A reaction may come first.", "150 °C": {"r²SCAN+rVV10": 7, "range_over_the_functionals": [6, 9]}, "300 °C": {"r²SCAN+rVV10": 9, "range_over_the_functionals": [8, 11]}}, "in_r²SCAN+rVV10": {"geometry": {"about": "A bond here is a distance within 0.4 Å of the sum of two covalent radii, or 0.3 Å with H.", "binding": "Its Se is bonded to 1 Zr of the surface.", "bonds_to_the_surface": {"adsorbate Se (which had bonds to 2 H) to surface Zr (which had bonds to 6 O)": {"ang": [3.12], "bond_index_ICOBI": [0.27]}}, "height_of_its_lowest_Se_over_the_outermost_O_ang": 1.52, "its_most_changed_bonds_free_and_adsorbed_ang": {"Se–H": [[1.463, 1.494], [1.463, 1.466]]}, "angles_free_and_adsorbed_deg": {"at its bonded Se": [[90.7], [92.1]]}, "largest_move_in_the_slab_but_for_H_ang": {"O": 0.31}, "shortest_distance_to_its_periodic_images_ang": 10.31}, "parts_of_the_energy_eV": {"straining_the_slab": 0.18, "straining_the_adsorbate": 0.01, "joining_the_two_in_those_shapes": -0.86}, "rVV10's_term_within_the_whole_eV": -0.23, "bader_charges_e": {"net_on_the_adsorbate's_atoms": 0.04, "at_its_closest_bonds_before_and_after": {"adsorbate Se (which had bonds to 2 H)": [0.15, 0.05], "surface Zr (which had bonds to 6 O)": [2.65, 2.63]}}, "dipole_of_the_free_adsorbate_debye": 0.66, "shift_of_the_vacuum_level_on_adsorption_eV": -0.24, "vibrations": {"about": "Harmonic and unscaled. The slab is fixed but for atoms bonded to the adsorbate (unless 6.5 or more times as heavy as their partner), so some modes are partly the slab's. The zero-point change is with all of it fixed. The adsorbed list has only modes with over 12% of their kinetic energy on the adsorbate. Modes against the surface are rough, and those under 100 cm⁻¹ aren't listed.", "free_per_cm": [2440, 2426, 1061], "adsorbed_per_cm": [2412, 2108, 1052, 608, 379, 224, 213], "change_of_zero_point_energy_on_adsorption_eV": 0.06}, "structure": {"about": "In Å, from the slab's nearest atom, with z along the outward normal.", "cell_ang": [[11.97, 0.0, 0.0], [-4.981, 11.115, 0.0], [0.0, 0.0, 26.0]], "adsorbate": ["Se 0.88 -3.01 1.52", "H 0.48 -1.62 1.14", "H 2.21 -2.57 1.95"], "nearest_atoms_of_the_slab": ["O 0.00 0.00 0.00", "O -0.18 -2.36 -1.43", "Zr 1.12 -0.74 -1.48", "O 2.99 -0.80 -0.45", "Zr 1.04 -4.19 -1.37", "O 2.99 -4.65 -0.58", "O -0.88 -4.69 -0.86", "Zr 4.15 -2.72 -0.90", "O -2.74 -0.91 -0.54", "Zr -2.15 -2.96 -1.20", "O 2.27 -2.63 -2.12", "Zr -1.50 0.98 -0.91"]}}, "orbital_levels_from_the_vacuum_eV": {"about": "A thin slab's edges differ from a thick crystal's, and may be those of either face. An empty level within 1.2 eV of the vacuum is left out.", "r²SCAN+rVV10": {"clean_slab_over_the_whole_zone": {"highest_filled": -6.85, "lowest_empty": -2.74}, "free_adsorbate": {"highest_filled": -6.19}, "with_the_adsorbate_on_the_mesh": {"highest_filled": -6.65, "lowest_empty": -2.49, "shares_of_those_on_the_adsorbate": [0.0, 0.0]}}, "HSE06": {"clean_slab_over_the_whole_zone": {"highest_filled": -7.54, "lowest_empty": -2.34}, "free_adsorbate": {"highest_filled": -6.74}, "with_the_adsorbate_on_the_mesh": {"highest_filled": -7.32, "lowest_empty": -2.08, "shares_of_those_on_the_adsorbate": [0.27, 0.01]}}}, "runs_below": "They are those on the slab with its adsorbate, and any that ran out of memory. The references' had like inputs, and are left out with their warnings. The first steps were stopped after six on purpose, which the DFT code can call a failure.", "run_times": ["search for poses with the learned potential PET-MAD-S 1.6.0 and D3 (111 atoms): 796 s on 16 vCPUs (AMD EPYC).", "r²SCAN+rVV10 first steps from several poses in the DFT code, 5 runs (111 atoms): 225 to 657 s each on 8 vCPUs (AMD EPYC, Intel Xeon).", "r²SCAN+rVV10 relaxation, 11 runs (111 atoms): 115 to 359 s each on 8 vCPUs (AMD EPYC, Intel Xeon).", "relaxations with a learned potential, and not DFT (111 atoms): 26 s on one shared H100.", "r²SCAN+rVV10 forces at displaced structures, for vibrations, in the DFT code (111 atoms): 1,950 s on 8 vCPUs (Intel Xeon).", "r²SCAN+rVV10 single point, 2 runs (111 atoms): 519 to 557 s each on 8 vCPUs (Intel Xeon).", "rev-vdW-DF2 and RPBE single points, 2 runs (111 atoms): 48 to 60 s each on 8 vCPUs (Intel Xeon).", "HSE06 single point, 2 runs (111 atoms): 1,192 to 1,396 s each on 8 vCPUs (Intel Xeon).", "run in the DFT code that needed more memory: 795 s on 8 vCPUs (AMD EPYC).", "ωB97M-V single point (111 atoms): 1,214 s on 16 vCPUs (AMD EPYC).", "ωB97M-V single point (111 atoms): 3,657 s on 8 vCPUs (Intel Xeon)."]}